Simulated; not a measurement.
{"formula": "Dy2O3", "space_group": "Ia-3", "property": "point defect", "of": {"defect": "Al on Dy's site", "site": ["Dy", "8a", 0, 0, 0]}, "method": {"name": "r²SCAN supercell at one k-point, searched from several starting structures in PBEsol, relaxed in VASP, given its energies by single points in our DFT code, corrected for its size, and set against HSE06's band edges, with VASP's changes of energy in a larger supercell of 160 atoms", "program": "VASP 6.6.1 for the supercells' structures, with our DFT code for their energies, our DFT code for the band edges and the permittivity, and pydefect 0.10.1 for the correction", "known_error": "This sort of defect wasn't checked systematically, but donors' levels deeper than 0.1 eV were 0.4 eV from measured ones on average, and anion vacancies' 0.6 eV, and localised holes were up to 0.8 eV too deep; formation energies were 0.5 eV off for Schottky and Frenkel pairs, nearly all in halides, and a like calculation of neutral oxygen vacancies was 0.8 eV off; those tests had no larger supercell. All those tests but the oxygen vacancies' had VASP's energies for the supercells, and not our DFT code's. The cells weren't relaxed again in our DFT code, which would usually change the energies only slightly. A capture's relaxation and emission peak are more sensitive to that."}, "notes": ["Aligned by the mean electrostatic potential, HSE06's valence-band top lies 0.71 eV below r²SCAN's, and its conduction-band bottom 0.25 eV above r²SCAN's, whose gap is 4.52 eV with the supercell's settings. The 4f electrons of Dy are held in the core, so any band edge, level or trapping that they would bring is left out. Unless it is said below, a deep level stays put while those edges move, so its depth changes by that edge's shift.", "O₂ is taken as no richer than at 1000 K and 1 bar, and all else is at 0 K.", "The remaining notes are on the crystal's structure and ground state.", "Dy is calculated as trivalent, with its 4f electrons held in the core, so their moment and levels are left out. Its PAW file is pslibrary's, regenerated with an added f projector that was set by agreement with VASP.", "The gap in r²SCAN is usually too narrow, but the 4f levels that are left out, above all Pr's and Tb's, can really lie inside a wide gap, and make the real one narrower still."], "caution": "Some of these results are doubtful; see the notes after them.", "structure": {"cell": {"a": 10.598}, "sites": [["Dy", "8a", 0, 0, 0], ["Dy", "24d", 0.2825, 0, 0.25], ["O", "48e", 0.0986, 0.141, 0.6295]], "relaxed_in": "r²SCAN", "starting_structure": "a calculated one from the Materials Project"}, "values": {"host_band_gap_eV": 5.48, "stable_charges": [3, 1, 0], "further_charges_may_be_stable": true, "transition_levels": [{"charges": "+3/+1", "above_valence_band_eV": null, "below_conduction_band_eV": null}, {"charges": "+1/0", "above_valence_band_eV": 1.04, "below_conduction_band_eV": 4.45, "kind": "hole localised at the defect"}], "formation_energy_with_fermi_level_at_valence_band_top_eV": {"+3": 0.33, "+2": 0.74, "+1": 1.01, "0": 2.04, "-1": 7.73, "-2": 13.07}, "formation_energy_with_fermi_level_in_mid_gap_eV": 2.04, "growth_for_these_energies": {"favours_the_defect": "most", "chemical_potentials_from_elements_at_0_K_eV": {"Al": -6.93, "Dy": -8.13}, "in_equilibrium_with": ["solid DyAlO₃ from the Materials Project"]}, "unpaired_electrons_outside_4f_shells": {"+3": 1, "+1": 1, "0": 0}, "capture_of_a_carrier": {"charge_before": 1, "captures": "electron", "zero_phonon_line_eV": 4.45, "relaxation_energy_eV": 1.32, "mean_phonon_energy_meV": 56, "huang_rhys_factor": 23.7, "classical_barrier_to_nonradiative_capture_eV": 1.84, "emission_peak_if_radiative_eV": 3.12, "emission_width_at_300_K_eV": 0.72}}, "ground_state": {"method": "r²SCAN", "program": "our DFT code", "energy_above_hull_meV_per_atom": 0, "magnetic_order_without_4f_moments": "none"}, "notes_on_the_results": {"notes": ["Charges from +4 to −2 were calculated, in a supercell of 80 atoms whose images lie 10.6 Å apart. There, at one mean-value k-point, away from Γ, VASP relaxed 72 defect structures with PBEsol, and then, with r²SCAN, the best at each charge that the defect held. A relaxation stops, often at its first step in the second functional, once it is predicted to gain under 4 meV more in the first or 8 meV in the second, and that gain is counted. One that runs out of steps may have up to 50 meV left. The size correction (after Kumagai and Oba) uses a static permittivity of 12.8. Each of two sites of Dy had its own search through the charges. The numbers here are for the site Dy1, on which the defect costs least in r²SCAN, to within 0.1 eV, in mid-gap.", "The formation energies and levels are from single points in our DFT code with r²SCAN, at the same k-point, on the structures that VASP relaxed: the perfect cell's and the defect's at charges of +4, +3, +2, +1, 0, −1 and −2, and also as the trapped hole distorts it. The elements' energies are our DFT code's too, as the chemical potentials are. The structures, the spins, the orbitals that decide which states count, the changes in the larger supercell and the relaxation that follows a capture are VASP's. So are r²SCAN's own gap and band edges above, and the energy by which the perfect crystal traps a carrier, which therefore compares only roughly with the energies here. Any other structure's energy is VASP's, plus the two codes' difference at the nearest of those charges. Our DFT code holds the 4f electrons of Dy in the core too, with an f projector that was set by agreement with VASP.", "With r²SCAN, VASP also relaxed the states that are stable or nearly so in a larger supercell, of 160 atoms whose images lie 15.0 Å apart, and corrected them likewise. That changed their energies by +0.06 eV at +3, −0.01 eV at +2, −0.04 eV at +1 with the hole trapped, 0.00 eV at 0, +0.04 eV at −1 and +0.04 eV at −2. The results include those changes, while the structures, the relaxation that follows a capture and any other state's energy are the first cell's. Counting from the valence-band top, the first cell alone gave (+3/+1) unsettled at 0.39 eV; (+1/0) at 1.00 eV.", "The level (+3/+1) isn't settled, since if the localised hole comes out too deep, it comes out too near the valence band. The crossing (+3/0) doesn't depend on that, and lies 0.57 eV above the valence-band top. At the level (+1/0) the hole is localised on a pair of O that were 2.72 Å apart. Its energy is taken from the orbital that it empties, in the distorted cell with that orbital filled, since r²SCAN would spread it out, and moves with the valence-band top from r²SCAN to HSE06. No negative state was found to be stable in the gap (though the crossing (0/−2) lies only 0.03 eV inside the conduction band).", "At a charge of 0, it has 6 O at 2.05 Å, where Dy had 6 O at 2.28 Å. At a charge of +3, with one unpaired electron and 79% of the atoms' spin on two O, it has 4 O at 1.77 to 1.86 Å, where Dy had 6 O at 2.28 Å (of which 2 O are now 2.62 to 2.88 Å away), and lies 0.6 Å off the site, and one O atom has moved 1.9 Å off its site, and two O have formed a bond of 1.46 Å. At a charge of +1 the defect has the localised hole. It is shared by two O, which close from 2.72 to 2.36 Å and hold 43% and 35% of its orbital.", "At a charge of −2 it or the atoms near it can rearrange, but the best such structure that was found misses being stable by 0.06 eV where it comes nearest: it has 3 O at 1.84 Å, where Dy had 6 O at 2.28 Å (of which 3 O are now 3.38 Å away), and lies 1.3 Å off the site.", "At a charge of +1 the defect can capture an electron from the conduction-band bottom, which frees 4.45 eV. The atoms then move, by 2.8 amu^½ Å in mass-weighted distance, and give 1.32 eV to phonons, so the emission peaks at 3.12 eV. Of that relaxation, 0.32 eV is the correction for the cell's size, mostly for the ions' polarisation beyond it. The motion and its forces are only those within the cell. By the forces that set off that motion, the phonons' mean energy is 56 meV, and so the Huang–Rhys factor is 24. That makes the band 0.64 eV wide at half its height in the cold, and 0.72 eV at 300 K. The two states' parabolas cross 1.8 eV up, which is the classical barrier to capture without light. Any error in HSE06's gap passes into these energies. Stiff modes rule the phonons' mean energy, so the Huang–Rhys factor is a lower bound. In our tests in GaN, this method's emission peaks were 0.15 to 0.9 eV too low.", "The levels on the other site are only for information, and are from r²SCAN's energies in the first supercell, counted from HSE06's valence-band top. On Dy2 it costs as much in mid-gap, and has (+3/+2) at 0.21 eV; (+2/+1) unsettled at 0.66 eV; (+1/0) at 1.17 eV; (0/−1) at 5.24 eV; (−1/−2) at 5.44 eV.", "By this method a hole also traps itself in the perfect crystal, by 0.48 eV, so no more than the rest of its depth binds it to the defect.", "These numbers aren't settled, and are only for information. Counted from the valence-band top, the runs put the level (+3/+1) at 0.34 eV.", "At a charge of −1, where it isn't stable, the last carriers may be the band's own, which only so small a cell holds near the defect. An electron that might trap itself beside it wasn't sought. Only the nearest neighbours are listed, so longer bonds may be left out. An element's sites are numbered in the order in which the structure lists them. HSE06 often makes so wide a gap too narrow, by a few tenths of an eV or, in the widest, by over 2 eV, so levels may lie further from one edge or both than is given, and one just inside the true gap may be missed. The edges' error also passes into the formation energies of charged states, and of those with a shallow or localised carrier.", "The remaining notes are on the crystal's structure and ground state.", "Only estimates put some other structures of this formula higher, so one may still be lower. They rest partly on a stored DFT result in VASP's r²SCAN+rVV10, shifted by a fit to the scale of our DFT code's r²SCAN, and partly on a structure that a learned potential relaxed, and DFT didn't."]}, "run_times": {"this_property": ["Our DFT code, r²SCAN single point (40 atoms, 3×3×3 k-mesh): 10 s on 4 vCPUs (AMD EPYC).", "Our DFT code, r²SCAN single point, 9 runs (80 atoms, 1 k-point): from 18 s to 47 s (spin-polarised, charged cell) on 16 vCPUs (Intel Xeon), summing to 4.4 min.", "Our DFT code, HSE06 single point with band energies (40 atoms, 2×2×2 k-mesh, bands at 2 k-points): 2.6 min on 16 vCPUs (AMD EPYC).", "Our DFT code, r²SCAN single point with band energies (40 atoms, 32 k-points, bands at 4 k-points): 18 s on 4 vCPUs (AMD EPYC).", "Our DFT code, r²SCAN single point with band energies (40 atoms, 32 k-points, bands at 12 k-points): 25 s on 16 vCPUs (Intel Xeon).", "Our DFT code, r²SCAN DFPT Γ-point phonons, permittivity and Born charges with their ground state (40 atoms, 3×3×3 k-mesh): 9.3 min on 16 vCPUs (AMD EPYC).", "pydefect, finite-size charge corrections, 91 runs: 2 to 5 s each on 4 vCPUs, summing to 3.9 min.", "Its runs, timed or not, include those on the perfect crystal, and any on an element, but not those behind its hull of competing phases."]}}